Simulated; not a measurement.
{"formula": "Rb2CO3", "space_group": "P2_1/c", "property": "relaxed structure and ground state", "method": {"name": "B3LYP", "program": "dft", "in_general": "The crystal is relaxed with density functional theory in a plane-wave PAW code, using B3LYP, a hybrid functional that was fitted to molecules, with a fifth of exact exchange, with spin. DFT starts from a learned potential's guess (PET-MAD or PET-OMat) where that lies near the starting structure, and from the starting structure too where the guess goes far. A few collinear magnetic orders are tried wherever a moment survives, and the relaxation keeps the starting symmetry unless such an order lowers it. All this is at 0 K, for perfectly ordered crystals, without zero-point energy, spin–orbit coupling, a Hubbard U or long-range dispersion forces. Here r²SCAN relaxes each crystal first and searches its magnetic orders. B3LYP then relaxes it again on a coarser k-mesh, and its energy is corrected to the usual mesh by the change that r²SCAN shows between the two. In HSE06, where we tested it, that leaves an error of about 2 meV per atom in an insulator, and up to 20 in a metal. Where both functionals give a crystal no moments and a gap of over 0.15 eV, and r²SCAN shows that the coarser mesh displaces its structure, that is corrected in the same way."}, "values": {"volume_Å3_per_atom": 19.42, "density_g_per_cm3": 3.29, "formation_energy_eV_per_atom": -1.853, "band_gap_eV": 5.07, "least_direct_gap_eV": 5.07, "magnetic_order": "none"}, "structure": {"cell": {"a": 5.972, "b": 10.164, "c": 7.703, "beta": 94.56}, "sites": [["Rb", "4e", 0.2442, 0.2245, 0.4788], ["Rb", "4e", 0.2566, 0.5814, 0.3193], ["C", "4e", 0.2486, 0.5848, 0.738], ["O", "4e", 0.0707, 0.6406, 0.7877], ["O", "4e", 0.2428, 0.0374, 0.1909], ["O", "4e", 0.4325, 0.651, 0.7316]], "relaxed_in": "B3LYP", "starting_structure": "a measured one from the Crystallography Open Database", "before_relaxation": {"space_group": "P2_1/c", "cell": {"a": 5.875, "b": 10.129, "c": 7.307, "beta": 97.29}, "sites": [["Rb", "4e", 0.2386, 0.2344, 0.4765], ["Rb", "4e", 0.2568, 0.5824, 0.2965], ["C", "4e", 0.2623, 0.5824, 0.7557], ["O", "4e", 0.1015, 0.6343, 0.8344], ["O", "4e", 0.2449, 0.0373, 0.1994], ["O", "4e", 0.4406, 0.6501, 0.7333]]}}, "measured": ["Measured at an unlisted temperature: a = 5.875 Å, b = 10.129 Å, c = 7.307 Å and β = 97.29° (Chemistry - A European Journal 11, 1119, 2005; COD 1536449). The relaxed volume is 8.1% larger. In the measured cell, the relaxed fractional coordinates put the farthest atom 0.37 Å from its measured place. One Rb atom's nearest Rb in the measured crystal lies at 3.65 Å, and in the relaxed one those two lie 3.90 Å apart. Either the calculation or the measurement may be at fault, since published coordinates are often much less sure than the cell."], "notes_on_the_results": {"notes": ["Relaxed Rb₂CO₃: space group P2_1/c, 24 atoms in the primitive cell, 19.42 Å³ per atom, 3.29 g/cm³", "Neighbours: Rb1 has 6 O at 2.84 to 3.00 Å [RbO₆ octahedron, angles 79 to 112°]. Rb2 has 8 O at 3.01 to 3.34 Å and 1 C at 3.23 Å [3 more C at 3.45 to 3.46 Å]. C has 3 O at 1.29 Å and 1 Rb at 3.23 Å. O1 has 1 C at 1.29 Å and 4 Rb at 2.84 to 3.06 Å. O2 has 1 C at 1.29 Å and 5 Rb at 2.92 to 3.11 Å. O3 has 1 C at 1.29 Å and 5 Rb at 2.91 to 3.34 Å. The shortest Rb–Rb distance is 3.80 Å.", "DFT ends in this structure both from the starting structure and from a learned potential's guess. Those two relaxations were in r²SCAN, from whose result B3LYP went on.", "Formation energy: −1.853 eV per atom, from bcc Rb (space group Im-3m), graphite (space group P6_3/mmc) and O₂ molecules.", "Magnetism: no moments.", "r²SCAN had relaxed the crystal to 17.97 Å³ per atom.", "Band gap (B3LYP): 5.07 eV, direct, at Γ. On this structure r²SCAN's gap is 3.69 eV, and direct."]}, "run_times": {"this_calculation": ["r²SCAN single point, 3 runs (24 atoms): from 9 s (24 k-points, spin-polarised) to 21 s (90 k-points) on 16 vCPUs, summing to 40 s.", "r²SCAN single point, 2 runs (24 atoms): 9 s (8 k-points) and 14 s (24 k-points, spin-polarised) on 4 vCPUs.", "r²SCAN relaxation, 2 runs (24 atoms): 9 s (20 k-points, 5 steps) and 11 s (24 k-points, 7 steps) on 16 vCPUs (AMD EPYC).", "B3LYP relaxation, 2 runs (24 atoms, 8 k-points): 18 s (2 steps) and 48 s (7 steps) on 16 vCPUs.", "r²SCAN single point with band energies (24 atoms, 24 k-points, bands at 75 k-points): 32 s on 16 vCPUs (Intel Xeon).", "r²SCAN single point with band energies (24 atoms, 24 k-points, bands at 5 k-points): 17 s on 4 vCPUs (Intel Xeon).", "B3LYP single point (24 atoms, 12 k-points): 11 s on 16 vCPUs (AMD EPYC).", "Together these used 48 vCPU-minutes."]}}